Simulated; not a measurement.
{"formula": "CaLaB", "space_group": "Cmcm", "property": "a calculation that gave no result", "of": {"calculation": "the spins' linear response", "settings": {"transition": "Curie", "functional": "r2SCAN"}}, "method": {"name": "the spins' linear response, for the crystal as relaxed in r²SCAN", "program": "dft"}, "caution": "The crystal's structure or ground state is in some doubt; see the notes after the results.", "structure": {"cell": {"a": 3.771, "b": 27.197, "c": 3.308}, "sites": [["Ca", "4c", 0, 0.1929, 0.25], ["La", "4c", 0, 0.4348, 0.25], ["B", "4c", 0, 0.0091, 0.25]], "relaxed_in": "r²SCAN", "starting_structure": "a calculated one from the Alexandria database"}, "ground_state": {"method": "r²SCAN", "program": "dft", "energy_above_hull_meV_per_atom": 80, "magnetic_order": "ferromagnetic", "kind_of_order_is_decided_in_this_method": false}, "notes_on_the_results": {"notes": ["The calculation in r²SCAN gave no ordering temperature. The response couldn't be completed, as happens where a moment dies on the finer mesh or the state is unstable, so there are no values.", "The remaining notes are on the crystal's structure and ground state.", "The magnetic order is undecided, since a rougher run with opposed spins, which are slight within the atomic spheres, ended near or below parallel spins and wasn't followed up. DFT often gives a metal weak moments that the real one lacks, so this one's may not be real."]}, "run_times": {"this_calculation": ["r²SCAN single point (6 atoms, 96 k-points, spin-polarised, light settings): 26 s on 4 vCPUs (Intel Xeon).", "r²SCAN single point with exchange couplings, stopped by an error (6 atoms, 675 k-points, spin-polarised): 4.0 min on 16 vCPUs (Intel Xeon).", "Together these used 65 vCPU-minutes."]}}